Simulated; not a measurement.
{"formula": "Au5InSi", "space_group": "P4/mmm", "property": "electric field gradients and quadrupole couplings", "method": {"name": "r²SCAN", "program": "dft", "known_error": "These runs use's own PAW data, which differ from the ground state's."}, "notes": ["The gradients are for atoms at rest. Vzz is the tensor's principal value of largest size. A coupling is the size of eQVzz/h, for the isotope's tabulated quadrupole moment Q (Stone, IAEA, INDC(NDS)-0833, 2021). A site's number counts its element's sites in the structure's order.", "Spin–orbit coupling is left out, which can move the gradients at and beside Au and In. In our tests it moved some heavy elements' by next to nothing, and Bi's in Bi₂Se₃ by over half."], "caution": "Some of these results are doubtful; see the notes after them.", "structure": {"cell": {"a": 4.277, "c": 6.937}, "sites": [["Au", "1a", 0, 0, 0], ["Au", "4i", 0, 0.5, 0.2933], ["In", "1c", 0.5, 0.5, 0], ["Si", "1b", 0, 0, 0.5]], "relaxed_in": "r²SCAN", "starting_structure": "a calculated one from the Alexandria database"}, "values": {"sites": {"Au1": {"Vzz_1e21_V_per_m2": -2.77, "asymmetry": 0.0, "Vzz_axis": "along c", "isotope": "197Au", "quadrupole_coupling_size_MHz": 36.6, "highest_NQR_line_MHz": 18.3}, "Au2": {"Vzz_1e21_V_per_m2": 3.73, "asymmetry": 0.49, "Vzz_axis": "at right angles to c", "isotope": "197Au", "quadrupole_coupling_size_MHz": 49.3, "highest_NQR_line_MHz": 25.7}, "In": {"Vzz_1e21_V_per_m2": -3.34, "asymmetry": 0.0, "isotope": "115In", "quadrupole_coupling_size_MHz": 62.4, "highest_NQR_line_MHz": 10.4}, "Si": {"Vzz_1e21_V_per_m2": 2.56, "asymmetry": 0.0}}}, "ground_state": {"method": "r²SCAN", "program": "dft", "energy_above_hull_meV_per_atom": 27, "magnetic_order": "none"}, "notes_on_the_results": {"notes": ["By Löwdin's projections in the DFT code, Au1's d orbitals hold 9.72 electrons, and dxy + dx²−y² − (dxz + dyz)/2 − dz² is −0.01, with z along the axis of Vzz; Au2's d orbitals hold 9.67 electrons, and dxy + dx²−y² − (dxz + dyz)/2 − dz² is −0.10, with z along the axis of Vzz. These counts move charge from anions to cations, so they compare only between sites with like neighbours, and to about 0.03 electron. A positive imbalance makes Vzz more positive, but uneven p orbitals, which aren't counted, often outweigh it.", "The gradient at Au1 and Au2 is less sure than the known error says. Those of linear gold(I) were 11 to 38% too small, and those of square-planar gold(III) up to 1.9 mm/s off, most of all where the measured one is near zero.", "At In and Si, a coarser mesh of k-points may change the gradient by up to a quarter, or by 0.04 × 10²¹ V/m² where it is small."]}, "run_times": {"this_property": ["r²SCAN single point with electric field gradients (7 atoms, 3,072 k-points): 30 s on 4 vCPUs (Intel Xeon).", "r²SCAN single point with electric field gradients on a coarser k-mesh as a check (7 atoms, 1,452 k-points): 18 s on 4 vCPUs (Intel Xeon).", "r²SCAN single point (7 atoms, 640 k-points): 16 s on 4 vCPUs (AMD EPYC).", "Together these used 4.3 vCPU-minutes."]}}